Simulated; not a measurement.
{"formula": "LaMg5Ag4", "space_group": "P4/mmm", "property": "optical response and colour of a metal", "method": {"name": "r²SCAN", "program": "dft", "known_error": "In our tests on 21 metals, its reflectance near 633 nm missed the measured one by 4 percentage points in the median, but by 19 to 28 in copper, TiN and AuAl₂, and in an earlier test by 38 in VN."}, "notes": ["The spectrum is that of independent particles, without local fields or spin–orbit coupling. The free electrons' damping isn't calculated, but taken as 0.1 eV. The transitions between bands are smeared by 0.1 eV, and their lifetimes, which would smooth peaks and dips, are left out.", "A reflectance is a flat surface's at normal incidence, and the colour is that of its mirror reflection in daylight. They and ε are means over polarisations. The film is free-standing and has that mean ε, and the sunlight is AM1.5G. The sphere is far smaller than the wavelength, and a value for a range is a mean over photon energy. The dip is the lowest clear local minimum from 390 to 750 nm, and its place is only rough.", "r²SCAN puts the filled d bands of Ag too high, so any transitions from them begin too low, in a true metal by some tenths of an eV. r²SCAN misplaces the f levels of La, so the transitions from or to them are unreliable.", "The lowest plasmon is taken as the first energy at which ε₁ rises through zero with an ε₂ under 2, or under 5 if that zero is sharp. The strongest peak of energy loss can lie far higher. Over 8 eV ε₁ often grazes zero, so the plasmon can be many eV wide, and another zero could have counted. Its energy hasn't been tested against measurement."], "values": {"unscreened_plasma_energy_of_free_electrons_eV": 5.65, "least_unscreened_plasma_energy_over_polarisations_eV": 4.13, "polarisation_of_plasmon_and_onset": "across c", "lowest_plasmon_eV": 8.97, "interband_onset_eV": null, "reflectance_percent": {"450 nm": 79, "550 nm": 74, "633 nm": 75, "650 nm": 75}, "permittivity_at_633_nm": {"ε1": -18, "ε2": 18}, "dip_in_reflectance": {"wavelength_nm": 560, "reflectance_percent": 74}, "interband_ε2": {"0.5 eV": 123, "0.75 eV": 53, "1 eV": 28, "1.25 eV": 27, "1.5 eV": 28, "2 eV": 17, "3 eV": 4.6, "5 eV": 2.9}, "plasmonic_quality_−ε1/ε2_at_633_nm": 1.0, "colour_CIELAB": {"L*": 89, "a*": 0, "b*": -3, "C*": 3}, "sunlight_absorbed_by_an_opaque_piece_percent": 22, "daylight_through_a_10_nm_film_percent": 23, "width_of_hyperbolic_range_eV": 0.0, "absorption_of_a_small_sphere_in_water_um2_per_um3": {"400 to 700 nm": 13, "700 to 1350 nm": 3.2}, "mean_interband_ε2_from_800_to_2500_nm": 44}, "structure": {"cell": {"a": 3.322, "c": 18.487}, "sites": [["La", "1a", 0, 0, 0], ["Mg", "1d", 0.5, 0.5, 0.5], ["Mg", "2h", 0.5, 0.5, 0.1446], ["Mg", "2h", 0.5, 0.5, 0.3221], ["Ag", "2g", 0, 0, 0.2326], ["Ag", "2g", 0, 0, 0.4116]], "relaxed_in": "r²SCAN", "starting_structure": "a calculated one from the Alexandria database"}, "ground_state": {"method": "r²SCAN", "program": "dft", "energy_above_hull_meV_per_atom": 44, "magnetic_order": "none"}, "notes_on_the_results": {"notes": ["The free electrons' plasma energy is 5.65 eV (6.3 across c and 4.1 along c). The plasmon is given for light polarised across c, where the crystal conducts best. With the transitions between bands, the lowest plasmon lies at 8.97 eV, where that polarisation's ε₁ rises through zero and ε₂, with the free electrons' part, is 0.96.", "For light polarised across c, the ε₂ of the transitions between bands is already over 1 at 0.3 eV, the lowest energy that is looked at, so no onset is given. A clear window, in which it stays under 1 just above the plasmon, is looked for only where the plasmon lies under 5 eV.", "The absorption of a small sphere of it in water has no strong, clear peak between 0.5 and 5 eV, but rises to 172 μm² per μm³ by 5 eV. The sphere's plasmon needs ε₁ near −3.5 and a small ε₂."]}, "run_times": {"this_property": ["r²SCAN single point with independent-particle optics (10 atoms, 324 k-points, 162-point k-mesh for the optics, 142 bands, k·p interpolation between the k-points): 84 s on 4 vCPUs (AMD EPYC)."]}}